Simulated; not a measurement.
{"formula": "AlCrF6", "space_group": "P-31c", "property": "magnetic ordering temperature, exchange couplings and magnons", "method": {"name": "r²SCAN+U (U = 1 eV on Cr) fit to collinear orders' energies, with a classical Monte Carlo", "program": "The DFT code and UppASD 6.0.2", "known_error": "On oxides and fluorides with a U it was mostly too low, and came within a quarter of the measured ordering temperature for 7 of 9 in our first test but only 1 of 11 in a second, where it gave 0.1 to 2 times the measured one, and it was far too high for a ferromagnetic iodide."}, "notes": ["These values belong to the calculated collinear order, which may well not be the real one, and another order would have others.", "The couplings are from the energies of collinear orders, with the relaxed crystal held. 11 runs were made, in cells of up to 32 atoms. The k-meshes have 30 to 75 points.", "The magnons are from linear spin-wave theory without anisotropy.", "The Curie–Weiss temperature is much rougher than an ordering temperature, and can have the wrong sign where couplings compete.", "A coupling's neighbours are the number of such pairs that an atom of its first site has, on average.", "With the same couplings, quantum spins S would have mean-field and Curie–Weiss temperatures (S + 1)/S times as large as these classical ones.", "With a U the couplings and magnons may still be too strong. Classical spins order too low, which can hide that in the temperature.", "The remaining notes are on the crystal's structure and ground state.", "In our tests on five chlorides and bromides, the gap in r²SCAN with a U was up to 1.5 eV too narrow. We have tested no fluoride, whose gap may be several eV too narrow.", "r²SCAN+U can choose the wrong magnetic order, or give one to a crystal that really has none."], "caution": "The crystal's structure or ground state is in some doubt; see the notes after the results.", "structure": {"cell": {"a": 4.729, "c": 8.723}, "sites": [["Al", "2c", "1/3", "2/3", 0.25], ["Cr", "2b", 0, 0, 0], ["F", "12i", 0.0354, 0.3463, 0.1279]], "relaxed_in": "r²SCAN+U (U = 1 eV on Cr)", "starting_structure": "a calculated one from the Alexandria database"}, "values": {"neel_temperature_K": 1.2, "mean_field_temperature_K": 1.6, "curie_weiss_temperature_K": 0.58, "model_keeps_the_order": true, "magnon_bandwidth_meV": 0.37, "fastest_magnon_speed_km_per_s": 0.068, "mean_spins_with_what_they_induce_μB": {"Cr": 3.0}, "chief_couplings": [{"pair": "Cr–Cr", "distance_Å": 4.36, "neighbours": 2, "spins": "opposed", "J_meV": -0.05}, {"pair": "Cr–Cr", "distance_Å": 4.73, "neighbours": 6, "spins": "parallel", "J_meV": 0.05}, {"pair": "Cr–Cr", "distance_Å": 6.43, "neighbours": 6, "spins": "opposed", "J_meV": 0.0}, {"pair": "Cr–Cr", "distance_Å": 8.72, "neighbours": 2, "spins": "parallel", "J_meV": 0.0}]}, "ground_state": {"method": "r²SCAN+U", "program": "dft", "energy_above_hull_meV_per_atom": 26, "magnetic_order": "antiferromagnetic", "kind_of_order_is_decided_in_this_method": false}, "notes_on_the_results": {"notes": ["They are fitted to E = −Σ J e·e over pairs of unit vectors, so a positive J favours parallel spins. There are 4 couplings, out to 8.7 Å, which take in those of longer bonds. The fit has no separate term for 2 bonds within that reach, the shortest at 6.43 Å, so their couplings are either missing or taken in by others. The fit misses the energies by 0.00 meV per spin, where those energies span 0.30 meV per spin.", "All of one atom's couplings add up to: Cr +0.42 meV. In such a sum each counts as positive where it favours this order. In the model, parallel spins lie 0.13 meV per spin above this order, with the structure held.", "In the model this order is stable against every small turn, so no spiral, canting or other order lies lower.", "The remaining notes are on the crystal's structure and ground state.", "Another structure of this formula, one from Alexandria in space group R-3, lies 20 meV per atom below the crystal.", "The magnetic order is undecided, since the lowest states are too close to rank with confidence.", "The gap depends on the order: in r²SCAN+U and on the same k-points, another state, with a net moment of 3.0 μB per formula unit, has a gap that is 0.31 eV narrower."]}, "run_times": {"this_property": ["r²SCAN+U single point, 4 runs (spin-polarised): from 14 s (16 atoms, 75 k-points) to 57 s (32 atoms, 48 k-points) on 4 vCPUs (Intel Xeon), summing to 1.9 min.", "r²SCAN+U single point, 7 runs (32 atoms, spin-polarised): from 7 s (30 k-points) to 24 s (36 k-points) on 16 vCPUs, summing to 92 s.", "UppASD, classical Heisenberg Monte Carlo temperature scan with the model's ground state and spin waves (2 spins and 16 couplings per cell, supercells of some thousands of spins): 30 s on 16 vCPUs (AMD EPYC).", "Together these used 40 vCPU-minutes."]}}